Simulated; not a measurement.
{"formula": "Sr2BiMgO6", "space_group": "P2_1/c", "property": "band gap", "method": {"name": "HSE06, without phonons or spin–orbit coupling", "program": "dft", "known_error": "We have no test on such magnets, and in our tests on 44 magnetic insulators of 3d metals HSE06 missed the measured gap by 0.7 eV on average."}, "notes": ["The least direct gap is taken within one spin.", "HSE06's band edges were sought on its k-mesh, at points where the ground state's bands lie at or near their edges, and where its own levels pointed to a narrower gap. So a place that symmetry doesn't fix is usually taken from those bands, and is only rough.", "HSE06 with spin–orbit coupling isn't set up here for magnets.", "Spin–orbit coupling, which is left out, may change this gap.", "Coordinates of k are in the reciprocal axes of the conventional cell.", "The remaining notes are on the crystal's structure and ground state.", "r²SCAN can give a metal moments that are too large, or that the real one lacks, and can choose the wrong order."], "caution": "The crystal's structure or ground state is in some doubt; see the notes after the results.", "structure": {"cell": {"a": 5.796, "b": 5.759, "c": 9.958, "beta": 125.2}, "sites": [["Sr", "4e", 0.2577, 0.0274, 0.7516], ["Bi", "2a", 0, 0, 0], ["Mg", "2d", 0.5, 0, 0.5], ["O", "4e", 0.1811, 0.0142, 0.2511], ["O", "4e", 0.2578, 0.7201, 0.0372], ["O", "4e", 0.3157, 0.2217, 0.036]], "relaxed_in": "r²SCAN", "starting_structure": "a calculated one from the Alexandria database"}, "values": {"band_gap_eV": 0.22, "gap_type": "indirect", "valence_top_at": "near k = (0.4, 0, −0.33)", "conduction_bottom_at": "Γ", "least_direct_gap_eV": 0.29, "least_direct_gap_at": "near k = (0.03, 0, −0.02)", "band_gap_with_spin_orbit_eV": null, "sizes_of_the_largest_moments_within_atomic_spheres_μB": {"O": 0.25}}, "ground_state": {"method": "r²SCAN", "program": "dft", "energy_above_hull_meV_per_atom": 87, "band_gap_eV": 0.0, "band_gap_with_spin_orbit_eV": 0.0, "magnetic_order": "ferromagnetic", "kind_of_order_is_decided_in_this_method": false}, "notes_on_the_results": {"notes": ["Both edges belong to the minority spin.", "The remaining notes are on the crystal's structure and ground state.", "The magnetic order is undecided, since the lowest states are too close to rank with confidence.", "The crystal's carriers and moments are those of holes in its anions' p bands. A functional without exact exchange spreads such holes too far, and so can a hybrid on the same symmetric structure. A real crystal would probably trap them, on single anions or in bonds between two, and not be a magnetic metal."]}, "run_times": {"this_property": ["HSE06 single point with band energies, 4 runs (20 atoms, 75 k-points, spin-polarised): from 2.0 min to 3.9 min (both of those: bands at 14 k-points) on 16 vCPUs, summing to 10 min."]}}